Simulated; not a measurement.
{"formula": "La3Au2Zn", "space_group": "Cmmm", "property": "orbital make-up of the electronic states", "method": {"name": "r²SCAN, with Löwdin's projections of the states", "program": "our DFT code", "known_error": "In our tests on 61 crystals, our DFT code and VASP agreed within 0.05 eV on a centre and 1 point on a share nine times in ten, but another choice of orbitals often changes a share by 10 to 60% of itself, and typically moves a centre by 0.1 eV, or by 0.3 for an early metal's d and 0.7 for a metal's p."}, "notes": ["Our DFT code projects the states on free atoms' orbitals, made orthogonal by Löwdin's method, and our own script averages over energy, so counts and shares are approximate.", "A shell's centre is the mean energy of the middle 80% of its filled states, over all its element's atoms, and its marks are the means around their 10% and 90% points. Its count includes its share of the bonds, so a formally empty shell has one too.", "In our tests against measurement (in arXiv:1505.05245 and arXiv:2007.11150), r²SCAN put the d states of Zn and Cd 1.6 to 3.2 eV too high.", "Energies are from the Fermi level, and states are counted down to −12 eV, or −17 for La 5d and Zn 3d. A shell may have gaps between its marks, so its centre is a mean and needn't be a level. Weight in a distant band can pull a mark far out, and the centre too.", "Densities of states are of both spins, and are converged to about 5%, except beside narrow peaks and in dips. Those at the Fermi level are averaged over about 0.1 eV, so beside a steep edge they take in its tail.", "The rest of the states lies in shells that aren't named, such as most elements' outer s, or in no orbital, as between the atoms. Most metals' empty p shells aren't projected on, so their neighbours' counts and shares take in part of that weight.", "The d shell of La is wide enough to take in part of the neighbours' states, so its weight in the filled states and at the Fermi level can be too high.", "The f shell of La is empty in the free atom, so its count is mixed in from other states, and its weight in the filled states and at the Fermi level depends much on the projection.", "These states are calculated without spin–orbit coupling, which would split Au 5d."], "values": {"filled_shells": {"La 5d": {"electrons_per_atom": 2.3, "centre_eV": -2.12, "lower_mark_eV": -5.2, "upper_mark_eV": -0.3}, "La 4f": {"electrons_per_atom": 0.2, "centre_eV": -1.69, "lower_mark_eV": -5.0, "upper_mark_eV": -0.1}, "Au 5d": {"electrons_per_atom": 9.5, "centre_eV": -4.9, "lower_mark_eV": -5.3, "upper_mark_eV": -4.3}, "Zn 3d": {"electrons_per_atom": 9.9, "centre_eV": -7.2, "lower_mark_eV": -7.2, "upper_mark_eV": -7.1}}, "states_at_the_fermi_level_per_eV_per_atom": 0.7, "mean_states_per_eV_per_atom_in_ranges_from_the_fermi_level": {"−1.5 to 0 eV": 0.69, "−0.3 to 0 eV": 0.67, "0 to 0.3 eV": 0.96, "0 to 1.5 eV": 1.28}, "shares_at_the_fermi_level_percent": {"La 5d": 66, "La 4f": 9, "Au 5d": 4, "the rest": 21}, "states_at_the_fermi_level_per_eV_per_atom_of_its_element": {"La 5d": 0.93, "La 4f": 0.13, "Au 5d": 0.081, "Zn 3d": 0.013}}, "structure": {"cell": {"a": 5.284, "b": 16.01, "c": 3.798}, "sites": [["La", "2a", 0, 0, 0], ["La", "4i", 0, 0.3298, 0], ["Au", "4j", 0, 0.157, 0.5], ["Zn", "2c", 0.5, 0, 0.5]], "relaxed_in": "r²SCAN", "starting_structure": "a calculated one from the Alexandria database"}, "ground_state": {"method": "r²SCAN", "program": "our DFT code", "energy_above_hull_meV_per_atom": 39, "magnetic_order": "none"}, "notes_on_the_results": {"notes": ["Within 1.5 eV of the Fermi level the density of states, per eV and atom and averaged over about 0.1 eV, is highest (2.51) at the upper end of that range. Within 1.5 eV of the Fermi level it is lowest (0.33) at the lower end of that range."]}, "run_times": {"this_property": ["Our DFT code, r²SCAN single point with density of states (6 atoms, 441 k-points, 2,873-point k-mesh for the density of states): 28 s on 16 vCPUs (AMD EPYC)."]}}